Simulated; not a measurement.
{"formula": "Sr3Ga2O6", "space_group": "I4/mmm", "property": "point defect", "of": {"defect": "Ga on Sr's site", "site": ["Sr", "2a", 0, 0, 0]}, "method": {"name": "HSE06 supercell at one k-point, with the atoms held where r²SCAN left them after a search in PBEsol, and corrected for its size", "program": "VASP 6.6.1, with our DFT code for the band gap and the permittivities, and pydefect 0.10.1 for the correction", "known_error": "This sort of defect wasn't checked systematically, but donors' levels deeper than 0.1 eV were 0.3 eV from measured ones on average, and anion vacancies' 0.5 eV."}, "notes": ["Charges from +1 to −1 were calculated, in a supercell of 99 atoms whose images lie 11.6 Å apart. There, at one mean-value k-point, away from Γ, VASP relaxed twelve defect structures with PBEsol, and then, with r²SCAN, the best at each charge that the defect held. A relaxation stops, often at its first step in the second functional, once it is predicted to gain under 4 meV more in the first or 8 meV in the second, and that gain is counted. One that runs out of steps may have up to 50 meV left. The size correction (after Kumagai and Oba) uses a static permittivity of 11.2 to 17.3 by axis. Of two sites it is on the one that is lowest at a charge of +1, by 0.72 eV in PBEsol. Its other charges were started only there, and on another site its levels may differ.", "Only the nearest neighbours are listed, so longer bonds may be left out.", "The remaining notes are on the crystal's structure and ground state.", "The gap in r²SCAN is typically 20 to 30% too narrow, by our tests."], "caution": "Some of these results are doubtful; see the notes after them.", "values": {"host_band_gap_eV": 2.85, "stable_charges": [1, 0], "transition_levels": [{"charges": "+1/0", "above_valence_band_eV": 2.83, "below_conduction_band_eV": 0.02, "kind": "shallow donor"}]}, "structure": {"cell": {"a": 3.851, "c": 20.169}, "sites": [["Sr", "2a", 0, 0, 0], ["Sr", "4e", 0, 0, 0.1816], ["Ga", "4e", 0, 0, 0.3962], ["O", "4e", 0, 0, 0.3037], ["O", "8g", 0, 0.5, 0.0845]], "relaxed_in": "r²SCAN", "starting_structure": "a calculated one from the Open Quantum Materials Database"}, "ground_state": {"method": "r²SCAN", "program": "our DFT code", "energy_above_hull_meV_per_atom": 16, "magnetic_order": "none"}, "notes_on_the_results": {"notes": ["VASP then ran HSE06 on two of the defect's structures and on the perfect cell, with the atoms held. Those are the states that were stable in r²SCAN or might become so, and the hybrid hasn't tested any other charge. The valence-band top is the perfect cell's highest level, moved by r²SCAN's step from its k-point to the true top, and the gap of 2.8 eV is HSE06's by our DFT code.", "As the Fermi level rises through the gap, the defect's charge goes from +1 to 0. (+1/0) is shallow: no deeper state of its electron was found, and a hydrogen-like model with a calculated band mass of 0.39 free-electron masses binds it by roughly 0.024 eV. No negative state was found to be stable in the gap.", "Counting from the valence-band top, the study from r²SCAN's energies, in the same gap, has (+1/0) shallow, about 0.024 eV from the conduction-band bottom by a hydrogen-like model.", "At a charge of +1, it has 5 O at 1.96 to 2.76 Å, where Sr had 8 O at 2.57 Å (of which 3 O are now 2.78 Å away).", "In HSE06 some of the charge is in a band at a charge of 0, so that state is left out.", "These further numbers aren't settled. A state at a charge of 0 isn't counted, since some of the charge is in a band. If it is counted, then by HSE06's own states, at +1 and 0, (+1/0) lies 0.32 eV inside the conduction band. The energy of so spread an electron depends on the cell. At its one k-point, the perfect crystal's lowest empty level lies 0.38 eV above the conduction-band bottom, and the electron gains up to 0.10 eV by exchange with itself.", "A shallow level's depth isn't the hybrid's own, since the model takes its mass and permittivity from the study in r²SCAN. HSE06 often makes so wide a gap too narrow, by a few tenths of an eV or, in the widest, by over 2 eV, so levels may lie further from one edge or both than is given, and one just inside the true gap may be missed."]}, "run_times": {"this_property": ["Our DFT code, r²SCAN single point (11 atoms, 72 k-points): 7 s on 4 vCPUs (AMD EPYC).", "Our DFT code, HSE06 single point with band energies (11 atoms, 72 k-points, bands at 1 k-point): 27 s on 16 vCPUs (AMD EPYC).", "Our DFT code, r²SCAN single point with band energies (11 atoms, 144 k-points, bands at 4 k-points): 6 s on 4 vCPUs (AMD EPYC).", "Our DFT code, r²SCAN DFPT Γ-point phonons, permittivity and Born charges with their ground state (11 atoms, 100 k-points, further k-points of its own for the field's response): 22 s on 16 vCPUs (AMD EPYC).", "pydefect, finite-size charge corrections, 13 runs: 2 to 3 s each on 4 vCPUs, summing to 27 s.", "Its runs, timed or not, include those on the perfect crystal, and the semilocal search for the defect's structures."]}}